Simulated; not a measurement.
{"material": "amorphous SiO₂/largely crystalline HfO₂ with an oxide layer of 75% Pb and 25% V", "family": "dipole layers between amorphous silica and largely crystalline hafnia", "design": {"dopant": "Pb", "codopant": "V", "share": 25}, "added_cations_1e14_per_cm2": {"Pb": 5.44, "V": 1.81}, "method": "Learned potentials made this structure. NEP89 quenched the two films, and PET-MAD relaxed them, and then, with every mass set to 25 u, melted the middle of the stack at 5000 K, held it at 3200 K for 4.5 ps, cooled it to 1400 K in 9 ps and then to 100 K, and relaxed it. r²SCAN at 500 eV (PAW, Γ point, dipole correction) then relaxed it for up to 12 steps, towards 0.12 eV/Å. Atoms tagged 0 stayed where the potentials put them, and those tagged 2 moved as one body. The undoped stacks' and crystalline oxides' values were calculated beforehand in the DFT code, with the same PAW files. A threshold shift is the vacuum step of a blank, which is the same stack with a layer of HfO₂, less this stack's.", "check_against_measurements": "This method missed its check: for six elements, differences between mean shifts were 0.32 V off, where 0.25 was allowed and predicting no change gives 0.44. That supports a large change's direction, and not its size. The other quantities are unchecked. No measured shift was compared for Pb. No measured shift was compared for V.", "limits": "There is no silicon channel, gate metal or fixed charge, and the layer was put at the interface by hand. The potentials have no explicit long-range electrostatics. PET-MAD's energies favour large dipoles more than r²SCAN's do, so it probably exaggerates differences between layers. The slab's free faces can set its gap. The melt's height is fixed by an assumed volume for each oxide, which the added thickness mostly repeats.", "note": "This is one small glass. Its step scatters from glass to glass by 0.6 to 1.2 V, depending on the layer, so only the mean of many is a prediction. A state's shares are as the DFT code divides it among the atoms, and another division would give other shares.", "zero_of_the_shifts": "The blank only adds HfO₂ to HfO₂, which should shift nothing, yet its vacuum step lies 0.26 ± 0.05 V from that of the stack with no layer, for an unknown cause. So the zero of these shifts is unsure by about that much, and those from the blank were mostly more negative than the measured ones.", "threshold_shift_of_all_cells_V": {"mean": -0.784, "standard_error": 0.07, "cells": 127, "mean_from_the_stack_with_no_layer": -0.523}, "r2SCAN": {"vacuum_step_hafnia_less_silica_eV": -1.075, "slab_gap_eV": 2.245, "highest_filled_state_shares": {"O": 0.7, "Si": 0.02, "Hf": 0.01, "V": 0.01, "Pb": 0.26}, "lowest_empty_state_shares": {"O": 0.26, "Si": 0.01, "Hf": 0.03, "V": 0.69, "Pb": 0.01}, "threshold_shift_V": -0.191, "largest_force_left_eV_per_angstrom": 0.069, "dopants": {"Pb": {"effective_coordination_number": 3.98, "oxygen_bond_angstrom": 2.405, "share_of_its_oxygens_on_Si": 0.39, "share_of_its_oxygens_on_Hf": 0.72}, "V": {"effective_coordination_number": 4.0, "oxygen_bond_angstrom": 1.733, "share_of_its_oxygens_on_Si": 0.22, "share_of_its_oxygens_on_Hf": 0.56}}, "Si_O_Si_bridges": 42, "oxygens_on_one_Si": 12, "O_O_bonds": 0}, "structure_from_the_learned_potentials": {"cell_angstrom": [10.5, 10.5, 30.0], "elements": "O O Si O O O O O O Si Si O Si Si Si O O O Si O O O Si O O O Si Si O O Si O O O Si O Si O O Si O O O O O Si O Si O Si Si O O Si Si Si O O O O O Si O O O O Si Si O O O O Hf O O Hf Hf O O Hf O O O Hf O O O O O O O O O Hf O O O Hf Hf O O Hf O Hf O O Hf O Hf O Hf O O O Hf O Hf Hf O O O O O Hf Hf O Hf Hf Hf Hf O O O O O O Hf O O O O Hf O O O O O O O O V V O Pb Pb Pb Pb O Pb Pb O O O", "tags": "0111101110000010111110111110000101101110001000100110001101101110110101012112212111112221121122221122211112222121211112222211211211111122112222221111111111111111111", "positions_angstrom": [[4.499, 5.243, 8.25], [2.016, 2.432, 9.799], [10.168, 6.083, 15.065], [8.955, 6.431, 16.113], [3.118, 8.608, 12.225], [5.368, 9.921, 8.079], [8.196, 3.554, 17.84], [9.062, 0.653, 10.326], [9.856, 6.799, 10.81], [0.792, 3.009, 8.9], [7.914, 2.068, 6.626], [8.447, 5.785, 8.759], [2.76, 0.124, 5.885], [0.438, 2.083, 6.115], [8.496, 6.994, 9.926], [2.792, 8.955, 5.472], [1.36, 5.92, 12.234], [8.318, 8.584, 9.418], [0.218, 7.068, 12.177], [7.322, 6.859, 11.083], [4.42, 2.187, 10.999], [0.823, 3.657, 5.731], [4.138, 8.437, 10.987], [6.546, 0.286, 9.968], [5.644, 4.504, 17.883], [7.95, 9.357, 11.83], [2.751, 2.08, 11.198], [3.788, 9.513, 8.273], [1.086, 4.467, 8.181], [6.609, 2.054, 5.621], [2.963, 7.455, 6.303], [4.395, 7.019, 10.261], [4.731, 3.863, 5.995], [7.276, 2.721, 10.536], [4.355, 5.458, 9.846], [4.02, 1.155, 5.467], [2.605, 4.883, 12.065], [0.63, 8.663, 12.11], [5.544, 8.79, 11.654], [8.201, 5.135, 7.302], [9.337, 1.757, 5.872], [6.716, 5.608, 6.733], [2.222, 0.602, 11.72], [8.079, 3.522, 7.33], [2.84, 0.066, 7.504], [6.01, 0.874, 8.495], [5.535, 4.566, 10.51], [5.057, 2.26, 6.153], [9.622, 5.495, 6.532], [8.858, 2.221, 10.779], [5.8, 3.12, 11.201], [3.342, 8.028, 7.78], [1.396, 0.926, 5.425], [5.08, 5.308, 6.72], [1.912, 9.655, 12.504], [7.677, 2.006, 17.288], [7.493, 1.018, 7.816], [1.631, 10.087, 14.029], [3.802, 5.272, 13.05], [1.676, 6.366, 6.32], [2.959, 4.943, 10.462], [6.921, 8.105, 12.085], [9.923, 3.051, 9.824], [4.261, 6.503, 5.922], [3.593, 9.49, 9.877], [10.1, 4.44, 15.053], [0.707, 5.04, 6.669], [7.952, 9.972, 10.295], [0.707, 1.94, 7.697], [2.299, 3.247, 12.275], [5.08, 1.998, 7.766], [6.087, 3.234, 12.79], [9.059, 4.812, 23.036], [4.004, 2.943, 19.724], [8.762, 2.334, 20.407], [3.808, 2.225, 24.141], [7.308, 2.226, 24.143], [1.834, 2.194, 20.598], [5.557, 6.174, 24.516], [1.843, 6.493, 17.401], [9.156, 7.599, 20.709], [3.473, 2.919, 17.386], [6.058, 2.009, 16.999], [7.287, 5.592, 16.845], [0.304, 8.948, 22.76], [9.06, 3.369, 24.565], [3.807, 8.947, 22.757], [3.195, 5.497, 18.621], [7.255, 9.046, 19.571], [3.811, 6.226, 22.558], [6.349, 2.407, 19.556], [1.09, 6.647, 15.579], [7.302, 8.946, 22.758], [9.052, 10.06, 23.043], [7.305, 6.227, 22.558], [9.053, 0.926, 24.516], [1.888, 4.901, 20.772], [2.098, 3.604, 19.113], [5.555, 10.064, 23.046], [7.312, 3.697, 22.75], [2.056, 3.367, 24.559], [0.172, 6.419, 20.516], [5.459, 0.083, 20.902], [7.598, 3.996, 19.906], [6.348, 7.332, 16.543], [0.308, 6.228, 22.556], [5.56, 4.814, 23.034], [5.556, 0.929, 24.522], [0.304, 7.471, 24.146], [0.428, 2.406, 18.541], [3.806, 7.472, 24.146], [6.745, 4.648, 15.205], [9.052, 8.615, 24.57], [5.791, 5.104, 20.86], [10.373, 3.107, 16.66], [0.986, 4.617, 17.583], [7.192, 7.195, 20.497], [0.306, 2.224, 24.14], [2.055, 6.172, 24.512], [3.81, 3.696, 22.748], [2.056, 0.925, 24.513], [0.304, 0.977, 22.557], [3.398, 0.011, 18.846], [7.354, 0.647, 20.312], [7.302, 7.471, 24.147], [9.193, 4.934, 20.862], [0.037, 1.243, 20.308], [2.055, 10.059, 23.041], [1.936, 9.076, 19.293], [3.819, 6.186, 20.412], [7.997, 0.756, 18.277], [9.099, 10.374, 20.981], [2.875, 8.207, 17.672], [7.932, 9.472, 15.522], [3.813, 0.977, 22.559], [2.055, 8.614, 24.569], [3.631, 1.076, 20.518], [0.865, 1.799, 15.615], [7.303, 0.977, 22.56], [0.308, 3.697, 22.746], [5.553, 8.618, 24.575], [2.059, 4.811, 23.034], [9.056, 6.174, 24.514], [5.558, 3.371, 24.561], [7.584, 5.967, 18.956], [6.908, 7.616, 13.613], [8.694, 1.959, 16.02], [5.3, 9.427, 15.142], [0.327, 10.182, 18.937], [9.148, 2.395, 12.372], [5.012, 2.993, 18.132], [6.629, 8.494, 15.176], [5.129, 7.589, 19.994], [9.001, 9.046, 17.989], [2.661, 0.492, 15.765], [5.18, 9.061, 18.146], [4.683, 3.835, 14.463], [2.085, 10.219, 20.988], [8.08, 4.423, 13.249], [9.688, 0.72, 14.102], [0.52, 7.288, 18.633], [9.87, 6.754, 13.569], [2.174, 7.474, 20.557]]}, "structure_after_r2SCAN": {"cell_angstrom": [10.5, 10.5, 30.0], "elements": "O O Si O O O O O O Si Si O Si Si Si O O O Si O O O Si O O O Si Si O O Si O O O Si O Si O O Si O O O O O Si O Si O Si Si O O Si Si Si O O O O O Si O O O O Si Si O O O O Hf O O Hf Hf O O Hf O O O Hf O O O O O O O O O Hf O O O Hf Hf O O Hf O Hf O O Hf O Hf O Hf O O O Hf O Hf Hf O O O O O Hf Hf O Hf Hf Hf Hf O O O O O O Hf O O O O Hf O O O O O O O O V V O Pb Pb Pb Pb O Pb Pb O O O", "tags": "0111101110000010111110111110000101101110001000100110001101101110110101012112212111112221121122221122211112222121211112222211211211111122112222221111111111111111111", "positions_angstrom": [[4.499, 5.243, 8.25], [2.005, 2.444, 9.8], [10.12, 6.444, 14.712], [8.929, 6.806, 15.768], [3.264, 8.714, 12.28], [5.368, 9.921, 8.079], [8.152, 3.996, 17.45], [9.071, 0.712, 10.193], [9.991, 6.977, 10.521], [0.792, 3.009, 8.9], [7.914, 2.068, 6.626], [8.447, 5.785, 8.759], [2.76, 0.124, 5.885], [0.438, 2.083, 6.115], [8.54, 7.073, 9.806], [2.792, 8.955, 5.472], [1.348, 6.012, 12.098], [8.266, 8.647, 9.292], [0.287, 7.226, 11.92], [7.452, 6.896, 11.032], [4.448, 2.263, 10.902], [0.823, 3.657, 5.731], [4.18, 8.481, 10.974], [6.541, 0.34, 9.97], [5.604, 4.964, 17.551], [8.045, 9.414, 11.725], [2.8, 2.16, 11.172], [3.788, 9.513, 8.273], [1.086, 4.467, 8.181], [6.609, 2.054, 5.621], [2.963, 7.455, 6.303], [4.37, 7.048, 10.262], [4.731, 3.863, 5.995], [7.273, 2.773, 10.393], [4.364, 5.496, 9.834], [4.02, 1.155, 5.467], [2.602, 4.971, 12.002], [0.798, 8.78, 11.868], [5.65, 8.831, 11.473], [8.201, 5.135, 7.302], [9.337, 1.757, 5.872], [6.716, 5.608, 6.733], [2.352, 0.689, 11.732], [8.079, 3.522, 7.33], [2.84, 0.066, 7.504], [6.01, 0.874, 8.495], [5.568, 4.651, 10.51], [5.057, 2.26, 6.153], [9.622, 5.495, 6.532], [8.838, 2.267, 10.672], [5.832, 3.169, 11.118], [3.342, 8.028, 7.78], [1.396, 0.926, 5.425], [5.08, 5.308, 6.72], [2.01, 9.735, 12.469], [7.641, 2.467, 16.874], [7.493, 1.018, 7.816], [1.618, 10.138, 13.972], [3.784, 5.416, 12.97], [1.676, 6.366, 6.32], [2.966, 4.95, 10.404], [7.012, 8.17, 11.967], [9.914, 3.113, 9.771], [4.261, 6.503, 5.922], [3.57, 9.506, 9.87], [10.078, 4.805, 14.686], [0.707, 5.04, 6.669], [7.968, 10.029, 10.197], [0.707, 1.94, 7.697], [2.344, 3.329, 12.25], [5.08, 1.998, 7.766], [6.147, 3.24, 12.694], [9.006, 5.325, 22.597], [3.969, 3.449, 19.357], [8.712, 2.799, 19.993], [3.754, 2.738, 23.703], [7.254, 2.739, 23.705], [1.798, 2.679, 20.172], [5.503, 6.687, 24.078], [1.834, 6.954, 16.951], [9.108, 8.074, 20.227], [3.43, 3.373, 17.028], [6.017, 2.48, 16.611], [7.263, 5.999, 16.5], [0.25, 9.461, 22.321], [9.007, 3.882, 24.127], [3.754, 9.46, 22.318], [3.158, 5.967, 18.195], [7.197, 9.512, 19.162], [3.758, 6.739, 22.119], [6.288, 2.859, 19.16], [1.041, 7.058, 15.148], [7.248, 9.459, 22.32], [8.999, 10.573, 22.604], [7.252, 6.74, 22.119], [9.0, 1.439, 24.077], [1.847, 5.398, 20.346], [2.063, 4.087, 18.691], [5.502, 10.577, 22.607], [7.259, 4.21, 22.311], [2.003, 3.88, 24.121], [0.125, 6.895, 20.074], [5.4, 0.56, 20.463], [7.557, 4.439, 19.516], [6.3, 7.751, 16.288], [0.254, 6.741, 22.118], [5.507, 5.327, 22.596], [5.503, 1.442, 24.084], [0.251, 7.984, 23.707], [0.352, 2.902, 18.172], [3.753, 7.985, 23.707], [6.698, 4.972, 14.922], [8.998, 9.128, 24.132], [5.724, 5.614, 20.443], [10.376, 3.49, 16.266], [0.986, 5.053, 17.126], [7.133, 7.653, 20.076], [0.252, 2.737, 23.701], [2.002, 6.685, 24.074], [3.756, 4.209, 22.309], [2.002, 1.438, 24.074], [0.25, 1.49, 22.118], [3.334, 0.518, 18.399], [7.307, 1.096, 19.881], [7.249, 7.984, 23.708], [9.145, 5.417, 20.441], [0.005, 1.71, 19.88], [2.002, 10.572, 22.602], [1.898, 9.554, 18.848], [3.775, 6.671, 19.978], [7.958, 1.219, 17.862], [9.06, 10.845, 20.543], [2.836, 8.691, 17.223], [7.873, 9.856, 15.206], [3.76, 1.49, 22.12], [2.002, 9.128, 24.13], [3.577, 1.561, 20.087], [0.854, 2.102, 15.334], [7.25, 1.49, 22.121], [0.254, 4.21, 22.307], [5.499, 9.131, 24.136], [2.006, 5.324, 22.596], [9.003, 6.687, 24.076], [5.505, 3.884, 24.122], [7.559, 6.403, 18.567], [6.916, 7.751, 13.506], [8.645, 2.408, 15.596], [5.243, 9.762, 14.745], [0.29, 10.655, 18.488], [9.111, 2.451, 12.258], [4.975, 3.45, 17.777], [6.574, 8.848, 14.895], [5.074, 8.071, 19.535], [8.974, 9.445, 17.627], [2.709, 0.86, 15.465], [5.151, 9.567, 17.735], [4.729, 3.928, 14.308], [2.025, 10.711, 20.542], [8.081, 4.581, 13.026], [9.644, 0.868, 13.94], [0.503, 7.732, 18.185], [9.779, 7.029, 13.206], [2.131, 7.968, 20.126]]}, "run_times": ["melt and quench of 2 cells with the learned potential PET-MAD, 64 runs (163 atoms): 3,244 to 5,828 s each on 4 vCPUs (AMD EPYC, Intel Xeon).", "r²SCAN relaxation, 127 runs (163 atoms): 108 to 819 s each on 16 vCPUs (AMD EPYC, Intel Xeon).", "HSE06 single point, 4 runs (163 atoms): 756 to 891 s each on 16 vCPUs (AMD EPYC)."]}